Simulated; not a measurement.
{"formula": "LiBa5Nb4O15", "space_group": "R-3m", "property": "orbital make-up of the electronic states", "method": {"name": "r²SCAN, with Löwdin's projections of the states", "program": "our DFT code", "known_error": "In our tests on 61 crystals, our DFT code and VASP agreed within 0.05 eV on a centre and 1 point on a share nine times in ten, but another choice of orbitals often changes a share by 10 to 60% of itself, and typically moves a centre by 0.1 eV, or by 0.3 for an early metal's d and 0.7 for a metal's p."}, "notes": ["Our DFT code projects the states on free atoms' orbitals, made orthogonal by Löwdin's method, and our own script averages over energy, so counts and shares are approximate.", "A shell's centre is the mean energy of the middle 80% of its filled states, over all its element's atoms, and its marks are the means around their 10% and 90% points. Its count includes its share of the bonds, so a formally empty shell has one too.", "What a shell has below the lowest energy that is counted, as in the 2s bands of N, O and F, is left out, so its count can be short.", "Energies are from the Fermi level, and states are counted down to −12 eV, or −17 for Ba 5p. A shell may have gaps between its marks, so its centre is a mean and needn't be a level. Weight in a distant band can pull a mark far out, and the centre too.", "Densities of states are of both spins, and are converged to about 5%, except beside narrow peaks and in dips. Those at the Fermi level are averaged over about 0.1 eV, so beside a steep edge they take in its tail.", "The rest of the states lies in shells that aren't named, such as most elements' outer s, or in no orbital, as between the atoms. Most metals' empty p shells aren't projected on, so their neighbours' counts and shares take in part of that weight.", "The empty d shell of Ba is projected on for the shares, and not for the counts.", "The d shell of Ba is wide enough to take in part of the neighbours' states, so its weight at the Fermi level can be too high.", "These states are calculated without spin–orbit coupling, which would split Ba 5p.", "The remaining notes are on the crystal's structure and ground state.", "Without a U, r²SCAN can turn an insulating oxide or halide with moments into a metal.", "r²SCAN can give a metal moments that are too large, or that the real one lacks, and can choose the wrong order."], "caution": "The crystal's structure or ground state is in some doubt; see the notes after the results.", "structure": {"cell": {"a": 5.805, "c": 35.759}, "sites": [["Li", "3a", 0, 0, 0], ["Ba", "3b", 0, 0, 0.5], ["Ba", "6c", 0, 0, 0.0967], ["Ba", "6c", 0, 0, 0.3022], ["Nb", "6c", 0, 0, 0.1997], ["Nb", "6c", 0, 0, 0.3978], ["O", "9d", 0.5, 0, 0.5], ["O", "18h", 0.1595, 0.8405, 0.6298], ["O", "18h", 0.165, 0.835, 0.2311]], "relaxed_in": "r²SCAN", "starting_structure": "a measured one from the Crystallography Open Database"}, "values": {"filled_shells": {"Ba 5p": {"electrons_per_atom": 5.9, "centre_eV": -13.44, "lower_mark_eV": -13.8, "upper_mark_eV": -12.1}, "Nb 4d": {"electrons_per_atom": 2.6, "centre_eV": -6.13, "lower_mark_eV": -7.5, "upper_mark_eV": -3.1}, "O 2p": {"electrons_per_atom": 5.0, "centre_eV": -4.94, "lower_mark_eV": -6.9, "upper_mark_eV": -3.6}}, "states_at_the_fermi_level_per_eV_per_atom": 0.11, "mean_states_per_eV_per_atom_in_ranges_from_the_fermi_level": {"−1.5 to 0 eV": 0.027, "−0.3 to 0 eV": 0.12, "0 to 0.3 eV": 0.17, "0 to 1.5 eV": 0.27}, "shares_at_the_fermi_level_percent": {"Nb 4d": 77, "O 2p": 16, "Ba 5d": 4, "the rest": 2}, "states_at_the_fermi_level_per_eV_per_atom_of_its_element": {"Ba 5d": 0.021, "Nb 4d": 0.53, "O 2p": 0.03}}, "ground_state": {"method": "r²SCAN", "program": "our DFT code", "energy_above_hull_meV_per_atom": 2, "magnetic_order": "ferromagnetic", "kind_of_order_is_decided_in_this_method": false}, "notes_on_the_results": {"notes": ["Within 1.5 eV of the Fermi level the density of states, per eV and atom and averaged over about 0.1 eV, is highest (0.52) at +1.20 eV. Unaveraged, it is under 0.002, as in a gap or a very light band, from about −3.14 to −0.39 eV.", "The remaining notes are on the crystal's structure and ground state.", "The magnetic order is undecided, since the lowest states are too close to rank with confidence.", "The Nb ions lie on a symmetry axis and, by a rough count from the net moment, may have their d level partly filled, and no run started from a Jahn–Teller distortion that alternates from ion to ion. So r²SCAN could have missed a gap that needs such a distortion, or an order of the orbitals or charges.", "The ground state's Fermi level lies about 0.4 eV above a gap of about 2.7 eV, with 1 electron between them for every 25 atoms. A functional without exact exchange, or a high symmetry, can spread out a carrier that the real crystal traps."]}, "run_times": {"this_property": ["Our DFT code, r²SCAN single point with density of states, 2 runs (25 atoms, 7×7×7 k-mesh, 13×13×13 k-mesh for the density of states, spin-polarised): 2.7 to 3.7 min each on 16 vCPUs (AMD EPYC).", "Of these, the runs added for the analysis of the shells (methods run: r²SCAN) used 59 vCPU-minutes.", "Of these, the runs added for the analysis of the Fermi level (methods run: r²SCAN) used 43 vCPU-minutes.", "A calculation may also rest on runs that weren't added for it."]}}